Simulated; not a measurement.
{"material": "amorphous Ge₂₅Sb₂₅Te₂₆Se₂₄", "family": "infrared chalcogenide glasses", "design": {"base": "Se", "second": "Ge", "second_percent": 25, "third": "Te", "third_percent": 26, "fourth": "Sb", "fourth_percent": 25}, "nominal_atomic_percent": {"Ge": 25.0, "Sb": 25.0, "Se": 24.0, "Te": 26.0}, "method": "One cell of this glass, which learned potentials quenched from the melt and DFT then relaxed. One cell's values scatter about the glass's. The melts were cooled under a load, which was chosen to bring six trial glasses near their measured densities. So fast a quench leaves more disorder than a real glass has, and the composition may really crystallise or unmix. VASP then calculated the cells in r²SCAN+rVV10 at one k-point, without spin. A cell counts as relaxed if no force is over 0.15 eV/Å. A learned potential proposes how the ions follow a strain or a field, and directions in which it slides are pinned. That can leave one cell's modulus a fifth too high. The moduli are Voigt's averages, an upper bound. Neighbours are counted within 0.4 Å of the sum of their covalent radii but not across four-membered rings, and their means are over the atoms. The mean bond length averages each kind of bond's median. The formation energy is from the elements' crystals and molecules, whose runs had their own cutoff and k-meshes, with no correction. The electrons' responses are plain r²SCAN's. The spectrum is of independent electrons on a finer mesh, with the empty bands raised by HSE06's shift. Tauc's line is fitted where α is 100,000 to 400,000 per cm. The index is at 1550 nm, from that spectrum alone. The index leaves out the defects' absorption, below the Tauc gap or under 0.25 eV in r²SCAN. A nearly gapless cell's index can be a fifth from the others'.", "check_against_measurements": {"summary": "Against measurements on chalcogenide films and glasses, this method's mean error, and its root-mean-square error in a change, were: density 3% low and 4% (32 cases, and 1 with no value); Young's modulus 14% low and 20% (32 cases); index 7% high and 11% (18 cases); dielectric constant κ 4% high and 24% (8 cases, and 2 with no value); Tauc gap 22% low and 29% (27 cases). Over amorphous materials of all sorts, they were 1% high and 2% for 50 bond lengths, and 1% high and 13% for 53 coordination numbers. Between like materials the Tauc gap did no better than predicting no change. There were too few cases to judge dielectric constant κ. No formation energy or thermal conductivity was compared.", "properties": {"density": {"bar": "met", "least_change_taken_as_resolved": "10%"}, "Young's modulus": {"bar": "missed, with an error in a change of 20%, against a bar of 13% and 44% for predicting no change", "least_change_taken_as_resolved": "22%"}, "refractive index": {"bar": "missed, with an error in a change of 11%, against a bar of 3.5% and 22% for predicting no change", "least_change_taken_as_resolved": "13%"}, "mean bond length": {"bar": "missed, with an error in a change of 2.7% among films, against a bar of 2% and 22% for predicting no change", "least_change_taken_as_resolved": "4%"}, "mean coordination number": {"bar": "missed, with an error in a change of 13% (15% among films), against a bar of 10% and 69% for predicting no change", "least_change_taken_as_resolved": "17%"}}, "failed": {"Tauc gap, between like materials": "an error in a change of 29%, against a bar of 9% and 24% for predicting no change"}}, "atoms_in_the_cell": {"Ge": 24, "Sb": 24, "Se": 23, "Te": 25}, "density_g_per_cm3": 5.382, "youngs_modulus_gpa": 23.748, "mean_coordination": 2.812, "mean_bond_length_angstrom": 2.657, "formation_energy_ev_per_atom": -0.031, "bulk_modulus_gpa": 18.117, "shear_modulus_gpa": 9.265, "failures": [], "structure_from_the_learned_potential": {"cubic_cell_side_angstrom": 14.289, "positions_angstrom": {"Ge": [[10.204, 10.232, 12.537], [11.308, 11.273, 10.103], [12.014, 4.235, 10.732], [6.648, 3.054, 13.816], [6.655, 0.787, 0.615], [13.114, 4.123, 13.947], [7.246, 6.966, 7.804], [6.478, 1.03, 10.738], [12.21, 8.561, 6.306], [1.289, 6.656, 9.664], [2.43, 0.32, 3.13], [6.882, 0.941, 3.053], [2.391, 1.637, 5.228], [14.084, 14.171, 0.794], [10.937, 11.733, 6.796], [9.446, 5.311, 12.84], [8.87, 7.962, 0.684], [9.351, 1.065, 3.405], [3.599, 0.817, 8.593], [7.181, 13.227, 11.987], [5.448, 8.321, 5.141], [4.331, 8.459, 9.528], [1.281, 14.223, 8.605], [8.037, 1.133, 8.748]], "Sb": [[8.648, 7.305, 3.284], [1.348, 11.578, 8.273], [3.601, 5.084, 7.035], [12.187, 10.315, 0.969], [5.065, 12.869, 8.534], [12.235, 12.119, 12.854], [7.779, 9.614, 11.377], [3.079, 2.522, 1.721], [10.4, 0.621, 9.985], [13.205, 7.24, 2.829], [1.498, 5.992, 1.076], [4.569, 2.314, 6.627], [8.588, 3.901, 5.651], [12.753, 4.887, 6.846], [2.195, 14.113, 12.047], [4.095, 6.979, 2.134], [12.234, 8.422, 12.997], [13.181, 7.76, 9.105], [10.469, 2.638, 1.478], [2.758, 4.751, 12.967], [3.873, 12.552, 2.155], [12.726, 2.976, 4.595], [8.708, 11.971, 5.333], [1.447, 8.578, 14.078]], "Se": [[11.785, 14.138, 0.224], [4.566, 14.046, 0.084], [10.877, 6.593, 0.201], [5.26, 5.035, 13.775], [7.442, 7.534, 13.112], [8.487, 13.972, 13.863], [11.925, 2.719, 8.915], [2.638, 7.11, 11.662], [5.968, 13.119, 3.707], [6.327, 6.12, 5.575], [0.066, 14.137, 3.127], [11.123, 4.516, 3.157], [3.232, 8.238, 4.295], [0.146, 0.535, 10.611], [9.329, 10.317, 0.52], [8.359, 4.233, 0.817], [3.98, 8.88, 0.367], [14.064, 4.87, 11.784], [6.153, 11.19, 12.706], [7.746, 2.839, 11.698], [2.327, 8.187, 8.091], [11.12, 3.161, 12.67], [11.925, 13.27, 8.485]], "Te": [[5.549, 3.097, 3.384], [13.805, 10.01, 10.69], [6.825, 9.439, 3.226], [1.5, 4.211, 8.739], [3.366, 12.263, 6.339], [1.19, 12.211, 14.069], [4.095, 2.143, 10.79], [5.983, 9.445, 7.436], [10.167, 9.615, 8.19], [7.17, 14.275, 6.549], [1.711, 3.85, 3.856], [3.133, 11.697, 10.553], [7.889, 3.714, 8.343], [10.166, 12.932, 3.128], [0.745, 2.037, 13.991], [0.173, 0.943, 6.476], [13.251, 11.059, 5.775], [10.403, 1.638, 5.783], [10.811, 6.52, 10.328], [0.498, 9.584, 2.381], [10.905, 9.041, 3.73], [10.259, 6.111, 6.272], [5.186, 5.866, 9.285], [8.518, 12.352, 9.946], [0.09, 6.859, 5.363]]}}, "structure_relaxed_by_dft": {"cubic_cell_side_angstrom": 14.397, "positions_angstrom": {"Ge": [[10.289, 9.815, 12.191], [11.533, 11.555, 10.81], [12.086, 4.191, 10.741], [6.735, 2.941, 13.828], [6.776, 0.759, 0.672], [13.356, 4.347, 13.892], [7.273, 7.271, 7.879], [6.523, 0.836, 10.853], [11.965, 8.679, 6.28], [1.154, 6.678, 9.644], [2.523, 0.409, 3.287], [6.941, 0.96, 3.114], [2.438, 1.787, 5.377], [14.37, 14.3, 0.953], [11.02, 11.833, 7.002], [9.454, 5.258, 12.982], [8.845, 8.196, 0.58], [9.4, 1.023, 3.416], [3.696, 1.002, 8.707], [7.282, 13.156, 12.177], [5.328, 8.456, 5.168], [4.203, 8.514, 9.648], [1.364, 0.034, 8.722], [8.155, 1.059, 8.84]], "Sb": [[8.528, 7.652, 3.229], [1.439, 11.758, 8.412], [3.646, 5.234, 7.042], [12.256, 10.181, 0.829], [5.185, 13.12, 8.545], [13.011, 12.002, 13.111], [7.674, 9.353, 11.368], [3.153, 2.597, 1.79], [10.53, 0.52, 10.043], [13.468, 7.351, 2.837], [1.246, 6.121, 1.112], [4.677, 2.49, 6.697], [8.574, 3.955, 5.688], [12.825, 4.907, 6.669], [2.276, 14.352, 12.194], [3.879, 6.978, 2.222], [12.393, 8.189, 13.038], [13.146, 7.841, 9.079], [10.466, 2.484, 1.406], [2.824, 4.931, 12.985], [3.847, 12.694, 2.21], [12.841, 2.954, 4.486], [8.938, 11.798, 5.252], [1.412, 8.79, 14.284]], "Se": [[12.18, 14.102, 0.051], [4.627, 14.235, 0.22], [10.773, 6.694, 0.224], [5.235, 4.89, 13.893], [7.257, 7.551, 13.304], [8.558, 13.905, 14.097], [11.971, 2.628, 8.989], [2.468, 7.222, 11.643], [6.051, 13.308, 3.811], [6.425, 6.366, 5.629], [0.152, 14.296, 3.299], [11.391, 4.419, 2.882], [3.085, 8.267, 4.386], [0.206, 0.547, 10.758], [9.522, 10.441, 0.067], [8.408, 4.147, 0.785], [3.951, 8.897, 0.473], [14.283, 4.51, 11.594], [6.249, 11.096, 12.805], [7.931, 2.58, 11.773], [2.246, 8.241, 8.121], [11.214, 3.296, 12.791], [11.952, 13.7, 8.204]], "Te": [[5.681, 3.165, 3.507], [13.925, 9.917, 10.798], [6.464, 9.508, 3.056], [1.611, 4.254, 8.72], [3.397, 12.505, 6.411], [1.556, 12.324, 0.156], [4.119, 2.155, 11.077], [5.876, 9.64, 7.427], [10.163, 9.69, 8.252], [7.32, 14.259, 6.672], [1.686, 3.913, 3.868], [3.199, 11.94, 10.686], [7.929, 3.668, 8.412], [10.354, 13.04, 3.136], [0.825, 2.162, 14.31], [0.227, 1.068, 6.605], [13.296, 11.068, 5.942], [10.411, 1.744, 5.755], [10.895, 6.487, 10.288], [0.463, 9.81, 2.424], [10.533, 9.531, 3.931], [10.35, 6.139, 6.111], [5.243, 5.983, 9.331], [8.673, 12.309, 10.167], [0.063, 6.894, 5.444]]}}, "run_times": ["melt and quench on a learned NEP in LAMMPS, and an anneal on PET-MAD-S 1.6, 6 runs (96 to 104 atoms): 1,272 to 1,415 s each on 4 vCPUs (AMD EPYC).", "r²SCAN+rVV10 relaxation in VASP, 6 runs (96 to 104 atoms): 899 to 2,007 s each on 16 vCPUs (AMD EPYC).", "r²SCAN response to a field in VASP, with no result, 2 runs: 7,175 to 13,048 s each on 16 vCPUs (AMD EPYC).", "r²SCAN+rVV10 elastic constants in VASP, 6 runs (96 to 104 atoms): 987 to 1,836 s each on 16 vCPUs (AMD EPYC).", "HSE06 levels in VASP, 4 runs (96 to 104 atoms): 160 to 229 s each on 16 vCPUs (AMD EPYC, Intel Xeon).", "r²SCAN optical spectrum in VASP, 4 runs (96 to 104 atoms): 539 to 778 s each on 16 vCPUs (AMD EPYC).", "r²SCAN response to a field in VASP, 2 runs (104 atoms): 2,821 to 10,942 s each on 16 vCPUs (AMD EPYC).", "r²SCAN+rVV10 force constants in VASP (104 atoms): 785 s on 16 vCPUs (AMD EPYC)."]}